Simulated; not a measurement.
{"formula": "La3IrGa3", "space_group": "C2/m", "property": "relaxed structure and formation energy", "method": {"name": "r²SCAN", "program": "dft", "known_error": "On alloys and other crystals with few anions or none in our tests, it missed measured formation enthalpies by 0.05 eV per atom and volumes by 1.5% on average. Its competing phases and elements may have used any of our builds. Put on one zero, their energies agreed within 0.13 meV per atom in nine of ten, but about one magnetic run in fifty ended in another state."}, "notes": ["A learned potential took the relaxation's first steps, and DFT finished it. No distortion of lower symmetry was looked for, except any that an order of spins or orbitals brings, so the crystal may be unstable against one.", "The values with spin–orbit coupling rest on a further run, with no atom moved. All the others leave it out.", "The hull is built from a list of measured and predicted phases of these elements, in the same method. Most of those were relaxed by a learned potential and then loosely by DFT, which in a few left the potential's cell as it was.", "In our tests the cohesive energies of 22 transition metals missed by 0.4 eV per atom on average, and a compound carries its elements' errors in proportion.", "The states at the Fermi level are averaged over about 0.1 eV.", "A label such as La1 counts that element's sites, in the structure's order.", "The formation energy is relative to double hcp La, fcc Ir and α-Ga.", "Our list of phases has no other structure of this formula, so none was compared."], "values": {"formation_energy_eV_per_atom": -0.741, "energy_above_hull_meV_per_atom": 55, "cohesive_energy_eV_per_atom": 4.66, "band_gap_eV": 0.0, "states_at_fermi_level_per_eV_per_atom": 0.79, "unenhanced_sommerfeld_coefficient_mJ_per_K2_per_mol_of_atoms": 1.87, "density_g_per_cm3": 7.71, "volume_Å3_per_atom": 25.16, "magnetic_order": "none", "formation_energy_with_spin_orbit_eV_per_atom": -0.741, "band_gap_with_spin_orbit_eV": 0.0, "states_at_fermi_level_with_spin_orbit_per_eV_per_atom": 0.77, "dimensions_of_bonding": 3, "is_polar": false, "nearest_neighbours_Å": {"Ir–Ga": 2.57, "Ga–Ga": 2.6, "La–Ir": 3.06, "La–Ga": 3.16}, "neighbours": {"La1": "4 Ir (1 at 3.14, 2 at 3.34 and 1 at 3.69 Å), 7 Ga at 3.20 to 3.52 Å and 4 La (1 at 3.50, 1 at 3.74 and 2 at 3.96 Å)", "La2": "7 Ga (2 at 3.21, 2 at 3.24 and 3 at 3.26 Å) and 6 La (1 at 3.91, 1 at 3.94 and 4 at 3.98 Å)", "La3": "2 Ir at 3.06 Å, 6 Ga at 3.16 to 3.39 Å and 6 La at 3.74 to 3.98 Å", "Ir": "4 Ga (2 at 2.57, 1 at 2.59 and 1 at 2.67 Å) and 5 La (2 at 3.06, 1 at 3.14 and 2 at 3.34 Å)", "Ga1": "3 Ir (2 at 2.57 and 1 at 2.59 Å), 2 Ga at 3.17 Å and 6 La at 3.17 to 3.52 Å", "Ga2": "2 Ga at 2.60 and 2.67 Å (111° apart) and 7 La (2 at 3.21, 3 at 3.26 and 2 at 3.31 Å)", "Ga3": "1 Ir at 2.67 Å, 1 Ga at 2.67 Å (Ir–Ga–Ga 109°) and 7 La at 3.16 to 3.39 Å"}, "lowest_mixture_of_other_formulas": [{"formula": "LaGa2", "space_group": "P6/mmm", "share_of_atoms": 0.536, "formation_energy_eV_per_atom": -0.819, "structure_is_from": "the Materials Project"}, {"formula": "La5Ir3Ga2", "space_group": "I2_13", "share_of_atoms": 0.357, "formation_energy_eV_per_atom": -0.796, "structure_is_by_analogy": true}, {"formula": "La2Ir", "space_group": "Pnma", "share_of_atoms": 0.107, "formation_energy_eV_per_atom": -0.685, "structure_is_from": "Alexandria"}], "energy_above_that_mixture_meV_per_atom": 55}, "structure": {"cell": {"a": 11.291, "b": 4.426, "c": 14.779, "beta": 107.49}, "sites": [["La", "4i", 0.0179, 0, 0.3863], ["La", "4i", 0.1114, 0, 0.9198], ["La", "4i", 0.2348, 0, 0.2384], ["Ir", "4i", 0.2616, 0, 0.6175], ["Ga", "4i", 0.3251, 0, 0.4634], ["Ga", "4i", 0.402, 0, 0.926], ["Ga", "4i", 0.4665, 0, 0.7663]], "relaxed_in": "r²SCAN", "before_relaxation": {"source": "a calculated one from the Alexandria database", "space_group": "C2/m", "cell": {"a": 11.335, "b": 4.382, "c": 14.882, "beta": 107.05}, "sites": [["La", "4i", 0.0195, 0, 0.3865], ["La", "4i", 0.1145, 0, 0.9194], ["La", "4i", 0.236, 0, 0.2383], ["Ir", "4i", 0.2645, 0, 0.6201], ["Ga", "4i", 0.3293, 0, 0.4638], ["Ga", "4i", 0.4021, 0, 0.9265], ["Ga", "4i", 0.4699, 0, 0.7676]]}}, "notes_on_the_results": {"notes": ["No lower state came from starting with parallel or opposed spins."]}, "run_times": {"relaxation_and_ground_state": ["The learned potential PET-MAD, first guess at the structure, which DFT may not use (14 atoms): 15 s on 4 vCPUs (AMD EPYC).", "r²SCAN single point (14 atoms, 36 k-points, spin-polarised): 44 s on 4 vCPUs (AMD EPYC).", "r²SCAN single point, 11 runs (14 atoms): from 10 s (120 k-points, light settings) to 35 s (120 k-points, spin-polarised, light settings) on 16 vCPUs, summing to 3.5 min.", "r²SCAN relaxation (14 atoms, 120 k-points, 9 steps): 23 s on 16 vCPUs (AMD EPYC).", "r²SCAN single point with band energies (14 atoms, 144 k-points, bands at 232 k-points): 37 s on 16 vCPUs (AMD EPYC).", "r²SCAN single point with density of states (14 atoms, 100 k-points, 800-point k-mesh for the density of states): 25 s on 16 vCPUs (AMD EPYC).", "r²SCAN+SOC single point with density of states (14 atoms, 100 k-points, 800-point k-mesh for the density of states): 1.8 min on 16 vCPUs (AMD EPYC).", "Together these used 1.9 vCPU-hours."]}}